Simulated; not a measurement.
{"formula": "Ni9In2Sn", "space_group": "P4/mmm", "property": "relaxed structure and formation energy", "method": {"name": "r²SCAN", "program": "dft", "known_error": "On magnetic metals in our tests, it missed measured formation enthalpies by 0.08 eV per atom and volumes by 2% on average. Its competing phases and elements may have used any of our builds. Put on one zero, their energies agreed within 0.13 meV per atom in nine of ten, but about one magnetic run in fifty ended in another state."}, "notes": ["A learned potential took the relaxation's first steps, and DFT finished it. No distortion of lower symmetry was looked for, except any that an order of spins or orbitals brings, so the crystal may be unstable against one.", "The values with spin–orbit coupling rest on a further run, with no atom moved and the spins started along c. All the others leave it out.", "The hull is built from a list of measured and predicted phases of these elements, in the same method. Most of those were relaxed by a learned potential and then loosely by DFT, which in a few left the potential's cell as it was.", "In our tests the cohesive energies of 22 transition metals missed by 0.4 eV per atom on average, and a compound carries its elements' errors in proportion.", "The states at the Fermi level are averaged over about 0.1 eV.", "A label such as Ni1 counts that element's sites, in the structure's order.", "Our list of phases has no other structure of this formula, so none was compared.", "r²SCAN puts grey tin, the reference for Sn, about 0.1 eV per atom too far below white tin, the metal (against the real difference in Mehl et al., arXiv:2010.07168). So a metal's formation energy can be about 0.1 eV too high for each Sn atom, as our fit to measured intermetallics also finds, with a wide scatter. That changes its energy above the hull only where elemental Sn is a competing phase."], "caution": "Some of these results are doubtful; see the notes after them.", "structure": {"cell": {"a": 3.696, "c": 11.085}, "sites": [["Ni", "1a", 0, 0, 0], ["Ni", "2e", 0, 0.5, 0.5], ["Ni", "2g", 0, 0, 0.3324], ["Ni", "4i", 0, 0.5, 0.1655], ["In", "2h", 0.5, 0.5, 0.3333], ["Sn", "1c", 0.5, 0.5, 0]], "relaxed_in": "r²SCAN", "before_relaxation": {"source": "a calculated one from the Alexandria database", "space_group": "P4/mmm", "cell": {"a": 3.738, "c": 11.228}, "sites": [["Ni", "1a", 0, 0, 0], ["Ni", "2e", 0, 0.5, 0.5], ["Ni", "2g", 0, 0, 0.3319], ["Ni", "4i", 0, 0.5, 0.1652], ["In", "2h", 0.5, 0.5, 0.3335], ["Sn", "1c", 0.5, 0.5, 0]]}}, "values": {"formation_energy_eV_per_atom": -0.068, "energy_above_hull_meV_per_atom": 51, "cohesive_energy_eV_per_atom": 4.23, "band_gap_eV": 0.0, "states_at_fermi_level_per_eV_per_atom": 0.77, "unenhanced_sommerfeld_coefficient_mJ_per_K2_per_mol_of_atoms": 1.81, "density_g_per_cm3": 9.61, "volume_Å3_per_atom": 12.62, "magnetic_order": "ferromagnetic", "kind_of_order_is_decided_in_this_method": true, "net_moment_μB_per_formula_unit": 2.13, "formation_energy_with_spin_orbit_eV_per_atom": -0.069, "band_gap_with_spin_orbit_eV": 0.0, "states_at_fermi_level_with_spin_orbit_per_eV_per_atom": 0.75, "dimensions_of_bonding": 3, "is_polar": false, "nearest_neighbours_Å": {"Ni–Ni": 2.6, "Ni–Sn": 2.6, "Ni–In": 2.61}, "neighbours": {"Ni1": "8 Ni at 2.60 Å and 4 Sn at 2.61 Å [cuboctahedron]", "Ni2": "4 In at 2.61 Å and 8 Ni (4 at 2.61 and 4 at 2.62 Å) [cuboctahedron]", "Ni3": "4 In at 2.61 Å and 8 Ni (4 at 2.61 and 4 at 2.62 Å) [cuboctahedron]", "Ni4": "8 Ni (2 at 2.60 and 6 at 2.61 Å), 2 Sn at 2.60 Å and 2 In at 2.62 Å [cuboctahedron]", "In": "12 Ni (8 at 2.61 and 4 at 2.62 Å) [cuboctahedron]", "Sn": "12 Ni (8 at 2.60 and 4 at 2.61 Å) [cuboctahedron]"}, "shortest_distances_of_other_pairs_Å": {"In–Sn": 3.69, "In–In": 3.7, "Sn–Sn": 3.7}, "lowest_mixture_of_other_formulas": [{"formula": "Ni", "share_of_atoms": 0.458}, {"formula": "NiIn", "space_group": "P6/mmm", "share_of_atoms": 0.333, "formation_energy_eV_per_atom": -0.222, "structure_is_from": "the Materials Project"}, {"formula": "Ni3Sn2", "space_group": "Pnma", "share_of_atoms": 0.208, "formation_energy_eV_per_atom": -0.215, "structure_is_from": "the Materials Project"}], "energy_above_that_mixture_meV_per_atom": 51}, "notes_on_the_results": {"notes": ["The formation energy is relative to ferromagnetic fcc Ni, tetragonal In and grey Sn.", "The relaxed crystal is itself among the listed phases, one from Alexandria.", "DFT often gives a metal weak moments that the real one lacks, so this one's may not be real."]}, "run_times": {"relaxation_and_ground_state": ["The learned potential PET-OMat, first guess at the structure, which DFT may not use (12 atoms): 9 s on 4 vCPUs (AMD EPYC).", "r²SCAN single point, 11 runs (12 atoms): from 10 s (196 k-points, light settings) to 46 s (196 k-points, spin-polarised, light settings) on 4 vCPUs, summing to 4.5 min.", "r²SCAN single point (12 atoms, 588 k-points, spin-polarised): 14 s on 16 vCPUs (AMD EPYC).", "r²SCAN relaxation (12 atoms, 256 k-points, spin-polarised, 5 steps): 15 s on 16 vCPUs (AMD EPYC).", "r²SCAN single point with band energies (12 atoms, 588 k-points, bands at 149 k-points, spin-polarised): 24 s on 16 vCPUs (AMD EPYC).", "r²SCAN single point with density of states (12 atoms, 128 k-points, 1,024-point k-mesh for the density of states, spin-polarised): 19 s on 16 vCPUs (AMD EPYC).", "r²SCAN+SOC single point with density of states (12 atoms, 128 k-points, 1,024-point k-mesh for the density of states): 41 s on 16 vCPUs (Intel Xeon).", "Together these used 49 vCPU-minutes."]}}